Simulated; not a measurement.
{"material": "ZrNi₂Si₂ on GaAs(001)", "family": "metallic compounds on III–V and II–VI semiconductors", "design": {"semiconductor": "GaAs", "face": "(001)", "contact": "ZrNi2Si2"}, "name": "ZrNi₂Si₂ on GaAs(001)", "semiconductor": "GaAs", "semiconductor_face": "(001)", "contact": "ZrNi2Si2", "contact_structure": "relaxed from COD 1530965", "contact_space_group": "I4/mmm", "spin": "none, so any magnetic order is left out", "terminating_element": null, "segregated_element": null, "method": "Periodic cells of alternating semiconductor and contact, each with two interfaces and its own orientation of the contact, which takes the strain. The learned potential PET-MAD chose each cell's endings and arrangement. Our DFT code then relaxed all but the semiconductor's middle in r²SCAN (PAW, 480 eV). A barrier joins r²SCAN's Fermi level to the bulk's HSE06 band edges through the electrostatic potential in that middle, with spin–orbit coupling in the valence edge. It and the interface energy are means of the cell's two interfaces. The interface energy is against the bulk semiconductor and the strained contact, whose strain energy is the learned potential's, at the chemical potentials given, which are in the middle of any range that is left free, and against the pure element for any added atoms. That with no reservoir has each cell at the potentials that favour it least, of those that the two crystals allow. A relaxation has settled once its forces are under 0.12 eV/Å and the next step promises under 0.03 eV, or once they are under 0.35 eV/Å and two steps have gained under 0.03 eV.", "check_against_measurements": {"summary": "This method failed its comparison with measurements on such contacts. Against 47 published barriers of cleanly laid contacts on III–V crystals, nearly all pure metals and two on an antimony-covered face, it was 0.30 eV off (root mean square), and 0.19 eV too low on average. The difference between two contacts on one crystal was 0.22 eV off, which is worse than the 0.17 eV of predicting none, though the difference between two semiconductors under one metal did beat that. These compounds, the ordered alloys and interface energies are unchecked. So these values are this method's, and aren't known to be a real contact's.", "properties": {}}, "notes": ["arsenic's chemical potential is against its layers as r²SCAN relaxed them, which lie much further apart than in grey arsenic", "every interface is clean and at 0 K; the search lets the outer 3 to 4 Å of each crystal mix, which for a reactive metal can take up most or all of the contact, as that may be only 11 Å thick", "the search is short and can miss the lowest arrangement, and the barriers have no image lowering or band bending", "the k-mesh is shifted to leave out the zone's centre, so states at a band's very edge aren't sampled; a negative barrier means that the Fermi level lies in the band, and its size is rough", "VASP supplied the band edges' small steps from the k-mesh to the true extrema, and the spin–orbit shift"], "caution": "Some of these results are doubtful; see the notes after them.", "electron_barrier_eV": 0.75, "hole_barrier_eV": 0.48, "hse06_band_gap_eV": 1.23, "interface_energy_J_per_m2": 0.95, "interface_energy_with_no_reservoir_J_per_m2": 2.51, "values_are": "means over the cells", "cells_without_a_result": 0, "barrier_standard_error_eV": 0.07, "barrier_standard_error_is": "from the 0.14 eV by which such a contact's cells usually scatter", "chemical_potentials_against_the_elements_eV": {"Ga": -0.45, "As": -0.45, "Zr": -1.41, "Ni": -0.71, "Si": -0.71}, "cells": [{"contact_face": "(001)", "contact_strains_percent": [-4.4, -4.4], "area_angstrom2": 64.3, "formula": "As37Ga32Ni30Si30Zr20", "electron_barrier_eV": 0.67, "hole_barrier_eV": 0.56, "interface_energy_J_per_m2": 0.77, "k_mesh": [4, 4, 1], "largest_force_eV_per_angstrom": 0.054, "relaxation_settled": true, "thickest_mixed_layer_angstrom": 0.0, "contact_atoms": 80, "contact_atoms_over_3.6_angstrom_from_the_semiconductors": 61, "structure_from_the_learned_potential": {"lattice_angstrom": [[8.019, 0.0, 0.0], [0.0, 8.019, 0.0], [2.464, -0.974, 40.977]], "species": ["Ni", "Ni", "Ni", "Ni", "Ni", "Ni", "Ni", "Ni", "Ni", "Ni", "Si", "Si", "Si", "Si", "Si", "Zr", "Zr", "Zr", "Zr", "Zr", "As", "As", "As", "As", "As", "Ga", "Ga", "Ga", "Ga", "As", "As", "As", "As", "Ga", "Ga", "Ga", "Ga", "As", "As", "As", "As", "Ga", "Ga", "Ga", "Ga", "As", "As", "As", "As", "Ga", "Ga", "Ga", "Ga", "As", "As", "As", "As", "Ga", "Ga", "Ga", "Ga", "As", "As", "As", "As", "Ga", "Ga", "Ga", "Ga", "As", "As", "As", "As", "Ga", "Ga", "Ga", "Ga", "As", "As", "As", "As", "Ga", "Ga", "Ga", "Ga", "As", "As", "As", "As", "Zr", "Zr", "Zr", "Zr", "Zr", "Si", "Si", "Si", "Si", "Si", "Ni", "Ni", "Ni", "Ni", "Ni", "Ni", "Ni", "Ni", "Ni", "Ni", "Si", "Si", "Si", "Si", "Si", "Zr", "Zr", "Zr", "Zr", "Zr", "Si", "Si", "Si", "Si", "Si", "Ni", "Ni", "Ni", "Ni", "Ni", "Ni", "Ni", "Ni", "Ni", "Ni", "Si", "Si", "Si", "Si", "Si", "Zr", "Zr", "Zr", "Zr", "Zr", "Si", "Si", "Si", "Si", "Si"], "cartesian_positions_angstrom": [[6.413, 5.214, -15.523], [1.603, 6.823, -15.522], [0.804, 4.42, -15.516], [7.213, 7.618, -15.516], [8.018, 2.009, -15.513], [5.606, 2.809, -15.5], [2.409, 1.209, -15.5], [4.008, 6.019, -15.497], [3.206, 3.612, -15.49], [4.81, 0.404, -15.49], [7.225, 3.615, -14.228], [0.791, 0.402, -14.226], [2.388, 5.228, -14.214], [5.63, 6.808, -14.214], [4.009, 2.007, -14.189], [3.208, 7.643, -13.07], [4.808, 4.395, -13.068], [8.017, 6.021, -13.023], [1.595, 2.81, -13.004], [6.42, 1.213, -12.998], [7.235, 3.623, -11.867], [0.782, 0.404, -11.865], [2.454, 5.226, -11.828], [5.561, 6.816, -11.827], [4.004, 2.013, -11.749], [6.147, 1.797, -10.117], [1.883, 2.196, -10.104], [6.738, 5.976, -9.682], [1.279, 6.048, -9.675], [6.006, 3.877, -8.619], [2.017, 0.122, -8.612], [1.965, 4.038, -8.453], [6.06, 7.984, -8.452], [4.032, 4.019, -7.122], [3.994, 8.006, -7.119], [7.964, 3.952, -7.074], [0.055, 0.052, -7.071], [4.01, 6.012, -5.688], [4.01, 2.003, -5.696], [8.02, 6.011, -5.694], [8.02, 2.002, -5.628], [6.015, 2.005, -4.253], [6.015, 6.015, -4.253], [2.005, 2.005, -4.253], [2.005, 6.015, -4.253], [6.015, 4.01, -2.835], [6.015, 0.0, -2.835], [2.005, 4.01, -2.835], [2.005, 0.0, -2.835], [0.0, 0.0, -1.418], [0.0, 4.01, -1.418], [4.01, 0.0, -1.418], [4.01, 4.01, -1.418], [0.0, 2.005, 0.0], [0.0, 6.015, 0.0], [4.01, 2.005, 0.0], [4.01, 6.015, 0.0], [2.005, 6.015, 1.418], [2.005, 2.005, 1.418], [6.015, 6.015, 1.418], [6.015, 2.005, 1.418], [2.005, 0.0, 2.835], [2.005, 4.01, 2.835], [6.015, 0.0, 2.835], [6.015, 4.01, 2.835], [4.01, 4.01, 4.253], [4.01, 0.0, 4.253], [8.019, 4.01, 4.253], [8.019, 0.0, 4.253], [4.008, 6.011, 5.623], [4.019, 2.007, 5.697], [8.018, 6.01, 5.685], [8.018, 2.01, 5.694], [2.055, 5.969, 7.061], [5.96, 6.045, 7.064], [2.003, 2.039, 7.116], [6.026, 1.997, 7.143], [1.969, 7.989, 8.43], [5.99, 4.057, 8.495], [5.876, 7.999, 8.598], [2.136, 4.023, 8.615], [7.981, 7.257, 9.628], [0.031, 4.706, 9.644], [3.796, 7.781, 10.078], [4.148, 4.239, 10.187], [4.032, 1.895, 11.696], [7.325, 3.434, 11.765], [0.888, 0.251, 11.779], [5.637, 6.638, 11.802], [0.045, 5.861, 12.963], [4.866, 4.257, 12.971], [3.272, 7.464, 12.976], [6.456, 1.054, 12.987], [1.658, 2.62, 13.033], [2.456, 5.054, 13.914], [4.062, 1.826, 14.123], [7.273, 3.466, 14.154], [0.842, 0.229, 14.158], [5.684, 6.646, 14.164], [3.25, 3.466, 15.379], [4.036, 5.831, 15.39], [1.672, 6.622, 15.391], [0.89, 4.263, 15.394], [5.658, 2.641, 15.422], [0.054, 1.851, 15.438], [4.865, 0.232, 15.437], [2.46, 1.037, 15.436], [7.28, 7.454, 15.458], [6.475, 5.048, 15.463], [4.85, 4.243, 16.774], [1.667, 2.657, 16.774], [6.467, 1.044, 16.789], [3.259, 7.436, 16.773], [0.078, 5.845, 16.785], [5.675, 6.65, 17.931], [2.464, 5.047, 17.929], [7.272, 3.445, 17.932], [4.064, 1.836, 17.929], [0.86, 0.242, 17.932], [4.868, 4.242, 19.095], [1.66, 2.642, 19.095], [6.471, 1.037, 19.102], [3.265, 7.451, 19.094], [0.059, 5.849, 19.1], [6.472, 5.045, 20.445], [3.265, 3.441, 20.444], [0.058, 1.838, 20.446], [4.867, 0.234, 20.446], [1.662, 6.651, 20.445], [4.068, 5.848, 20.445], [0.858, 4.244, 20.447], [5.67, 2.641, 20.448], [2.463, 1.036, 20.447], [7.274, 7.452, 20.449], [5.671, 6.65, 21.797], [2.464, 5.046, 21.791], [7.275, 3.441, 21.797], [4.067, 1.838, 21.796], [0.86, 0.234, 21.797], [6.473, 1.037, 22.96], [3.266, 7.453, 22.958], [0.057, 5.847, 22.957], [4.87, 4.246, 22.957], [1.661, 2.641, 22.958], [5.677, 6.652, 24.113], [2.463, 5.045, 24.104], [7.268, 3.438, 24.113], [4.071, 1.837, 24.114], [0.854, 0.233, 24.114]]}, "structure_relaxed_in_r2scan": {"lattice_angstrom": [[8.019, 0.0, 0.0], [0.0, 8.019, 0.0], [2.464, -0.973, 41.013]], "species": ["Ni", "Ni", "Ni", "Ni", "Ni", "Ni", "Ni", "Ni", "Ni", "Ni", "Si", "Si", "Si", "Si", "Si", "Zr", "Zr", "Zr", "Zr", "Zr", "As", "As", "As", "As", "As", "Ga", "Ga", "Ga", "Ga", "As", "As", "As", "As", "Ga", "Ga", "Ga", "Ga", "As", "As", "As", "As", "Ga", "Ga", "Ga", "Ga", "As", "As", "As", "As", "Ga", "Ga", "Ga", "Ga", "As", "As", "As", "As", "Ga", "Ga", "Ga", "Ga", "As", "As", "As", "As", "Ga", "Ga", "Ga", "Ga", "As", "As", "As", "As", "Ga", "Ga", "Ga", "Ga", "As", "As", "As", "As", "Ga", "Ga", "Ga", "Ga", "As", "As", "As", "As", "Zr", "Zr", "Zr", "Zr", "Zr", "Si", "Si", "Si", "Si", "Si", "Ni", "Ni", "Ni", "Ni", "Ni", "Ni", "Ni", "Ni", "Ni", "Ni", "Si", "Si", "Si", "Si", "Si", "Zr", "Zr", "Zr", "Zr", "Zr", "Si", "Si", "Si", "Si", "Si", "Ni", "Ni", "Ni", "Ni", "Ni", "Ni", "Ni", "Ni", "Ni", "Ni", "Si", "Si", "Si", "Si", "Si", "Zr", "Zr", "Zr", "Zr", "Zr", "Si", "Si", "Si", "Si", "Si"], "cartesian_positions_angstrom": [[6.413, 5.213, -15.536], [1.607, 6.821, -15.542], [0.801, 4.419, -15.537], [7.219, 7.618, -15.542], [8.019, 2.009, -15.521], [5.608, 2.808, -15.511], [2.412, 1.209, -15.515], [4.009, 6.018, -15.509], [3.21, 3.612, -15.507], [4.81, 0.406, -15.509], [7.227, 3.614, -14.243], [0.794, 0.401, -14.249], [2.386, 5.219, -14.248], [5.634, 6.819, -14.25], [4.009, 2.007, -14.213], [3.202, 7.635, -13.067], [4.818, 4.402, -13.068], [8.019, 6.018, -13.065], [1.592, 2.806, -12.986], [6.431, 1.209, -12.99], [7.235, 3.638, -11.858], [0.786, 0.376, -11.865], [2.443, 5.21, -11.824], [5.578, 6.825, -11.826], [4.012, 2.007, -11.752], [6.161, 1.741, -10.12], [1.855, 2.286, -10.122], [6.749, 5.977, -9.697], [1.274, 6.06, -9.695], [6.018, 3.864, -8.627], [2.002, 0.155, -8.63], [1.982, 4.067, -8.42], [6.04, 7.971, -8.424], [4.056, 4.024, -7.114], [3.965, 8.009, -7.117], [7.964, 3.957, -7.072], [0.057, 0.056, -7.074], [4.01, 6.017, -5.679], [4.01, 2.006, -5.692], [8.019, 6.016, -5.692], [8.02, 2.006, -5.625], [6.015, 2.005, -4.253], [6.015, 6.015, -4.253], [2.005, 2.005, -4.253], [2.005, 6.015, -4.253], [6.015, 4.01, -2.835], [6.015, 0.0, -2.835], [2.005, 4.01, -2.835], [2.005, 0.0, -2.835], [0.0, 0.0, -1.418], [0.0, 4.01, -1.418], [4.01, 0.0, -1.418], [4.01, 4.01, -1.418], [0.0, 2.005, 0.0], [0.0, 6.015, 0.0], [4.01, 2.005, 0.0], [4.01, 6.015, 0.0], [2.005, 6.015, 1.418], [2.005, 2.005, 1.418], [6.015, 6.015, 1.418], [6.015, 2.005, 1.418], [2.005, 0.0, 2.835], [2.005, 4.01, 2.835], [6.015, 0.0, 2.835], [6.015, 4.01, 2.835], [4.01, 4.01, 4.253], [4.01, 0.0, 4.253], [8.019, 4.01, 4.253], [8.019, 0.0, 4.253], [4.008, 6.013, 5.615], [4.014, 2.007, 5.692], [8.013, 6.013, 5.687], [8.011, 2.012, 5.684], [2.055, 5.97, 7.054], [5.955, 6.049, 7.065], [1.995, 2.059, 7.104], [6.022, 1.988, 7.135], [1.96, 8.006, 8.397], [5.981, 4.048, 8.474], [5.863, 8.005, 8.601], [2.134, 4.029, 8.61], [7.982, 7.247, 9.633], [0.017, 4.715, 9.649], [3.752, 7.779, 10.076], [4.146, 4.268, 10.176], [4.037, 1.922, 11.693], [7.371, 3.424, 11.753], [0.899, 0.209, 11.771], [5.64, 6.626, 11.798], [0.036, 5.853, 12.975], [4.877, 4.259, 12.955], [3.281, 7.452, 12.941], [6.469, 1.04, 12.975], [1.659, 2.598, 13.045], [2.458, 5.048, 13.972], [4.074, 1.825, 14.14], [7.27, 3.469, 14.175], [0.861, 0.216, 14.18], [5.694, 6.643, 14.173], [3.258, 3.456, 15.391], [4.051, 5.83, 15.397], [1.682, 6.619, 15.409], [0.888, 4.254, 15.411], [5.664, 2.632, 15.43], [0.055, 1.849, 15.432], [4.87, 0.223, 15.434], [2.469, 1.036, 15.446], [7.289, 7.457, 15.463], [6.482, 5.049, 15.47], [4.857, 4.24, 16.771], [1.67, 2.648, 16.769], [6.468, 1.04, 16.784], [3.267, 7.437, 16.773], [0.08, 5.844, 16.784], [5.672, 6.642, 17.95], [2.465, 5.045, 17.963], [7.273, 3.442, 17.95], [4.067, 1.835, 17.959], [0.857, 0.234, 17.956], [4.87, 4.24, 19.113], [1.66, 2.639, 19.11], [6.475, 1.036, 19.12], [3.27, 7.451, 19.113], [0.057, 5.847, 19.12], [6.471, 5.044, 20.453], [3.265, 3.438, 20.454], [0.061, 1.838, 20.458], [4.869, 0.233, 20.457], [1.665, 6.651, 20.455], [4.071, 5.846, 20.456], [0.858, 4.242, 20.452], [5.674, 2.639, 20.459], [2.464, 1.035, 20.45], [7.276, 7.451, 20.459], [5.673, 6.648, 21.801], [2.463, 5.042, 21.79], [7.276, 3.443, 21.802], [4.068, 1.835, 21.798], [0.86, 0.236, 21.797], [6.473, 1.034, 22.959], [3.263, 7.451, 22.959], [0.059, 5.847, 22.959], [4.867, 4.242, 22.96], [1.664, 2.64, 22.962], [5.681, 6.654, 24.14], [2.463, 5.043, 24.13], [7.27, 3.435, 24.142], [4.072, 1.835, 24.141], [0.857, 0.237, 24.141]]}}, {"contact_face": "(001)", "contact_strains_percent": [6.9, 6.9], "area_angstrom2": 64.3, "formula": "As36Ga32Ni24Si24Zr16", "electron_barrier_eV": 0.92, "hole_barrier_eV": 0.3, "interface_energy_J_per_m2": 0.66, "rough_electron_barriers_at_the_semiconductors_upper_and_lower_faces_from_the_field_in_its_middle_eV": [1.02, 0.83], "k_mesh": [4, 4, 1], "largest_force_eV_per_angstrom": 0.048, "relaxation_settled": true, "thickest_mixed_layer_angstrom": 0.0, "contact_atoms": 64, "contact_atoms_over_3.6_angstrom_from_the_semiconductors": 48, "structure_from_the_learned_potential": {"lattice_angstrom": [[8.019, 0.0, 0.0], [0.0, 8.019, 0.0], [-3.327, -4.051, 39.39]], "species": ["Ni", "Ni", "Ni", "Ni", "Ni", "Ni", "Ni", "Ni", "Si", "Si", "Si", "Si", "Zr", "Zr", "Zr", "Zr", "As", "As", "As", "As", "Ga", "Ga", "Ga", "Ga", "As", "As", "As", "As", "Ga", "Ga", "Ga", "Ga", "As", "As", "As", "As", "Ga", "Ga", "Ga", "Ga", "As", "As", "As", "As", "Ga", "Ga", "Ga", "Ga", "As", "As", "As", "As", "Ga", "Ga", "Ga", "Ga", "As", "As", "As", "As", "Ga", "Ga", "Ga", "Ga", "As", "As", "As", "As", "Ga", "Ga", "Ga", "Ga", "As", "As", "As", "As", "Ga", "Ga", "Ga", "Ga", "As", "As", "As", "As", "Zr", "Zr", "Zr", "Zr", "Si", "Si", "Si", "Si", "Ni", "Ni", "Ni", "Ni", "Ni", "Ni", "Ni", "Ni", "Si", "Si", "Si", "Si", "Zr", "Zr", "Zr", "Zr", "Si", "Si", "Si", "Si", "Ni", "Ni", "Ni", "Ni", "Ni", "Ni", "Ni", "Ni", "Si", "Si", "Si", "Si", "Zr", "Zr", "Zr", "Zr", "Si", "Si", "Si", "Si"], "cartesian_positions_angstrom": [[3.427, 6.005, -15.182], [7.437, 6.006, -15.182], [3.431, 1.996, -15.183], [7.441, 1.996, -15.183], [5.282, 8.013, -15.085], [1.273, 4.004, -15.085], [1.273, 8.013, -15.086], [5.282, 4.004, -15.087], [1.396, 6.009, -13.955], [5.406, 6.009, -13.955], [5.408, 2.0, -13.956], [1.398, 2.0, -13.956], [7.363, 4.005, -13.154], [3.353, 8.016, -13.154], [3.354, 4.005, -13.154], [7.363, 8.015, -13.154], [4.049, 2.001, -11.411], [0.039, 2.001, -11.411], [4.049, 6.01, -11.412], [0.04, 6.01, -11.411], [6.022, 2.0, -9.944], [6.023, 6.01, -9.944], [2.013, 2.0, -9.943], [2.013, 6.01, -9.943], [6.02, 4.005, -8.514], [6.019, 8.014, -8.514], [2.008, 8.015, -8.513], [2.009, 4.005, -8.514], [0.002, 4.009, -7.097], [4.011, 4.009, -7.098], [4.011, 8.018, -7.097], [0.002, -0.002, -7.096], [4.01, 6.012, -5.671], [4.01, 2.003, -5.671], [8.02, 6.012, -5.67], [8.02, 2.003, -5.671], [6.015, 2.005, -4.253], [6.015, 6.015, -4.253], [2.005, 2.005, -4.253], [2.005, 6.015, -4.253], [6.015, 4.01, -2.835], [6.015, 0.0, -2.835], [2.005, 4.01, -2.835], [2.005, 0.0, -2.835], [0.0, 0.0, -1.418], [0.0, 4.01, -1.418], [4.01, 0.0, -1.418], [4.01, 4.01, -1.418], [0.0, 2.005, 0.0], [0.0, 6.015, 0.0], [4.01, 2.005, 0.0], [4.01, 6.015, 0.0], [2.005, 6.015, 1.418], [2.005, 2.005, 1.418], [6.015, 6.015, 1.418], [6.015, 2.005, 1.418], [2.005, 0.0, 2.835], [2.005, 4.01, 2.835], [6.015, 0.0, 2.835], [6.015, 4.01, 2.835], [4.01, 4.01, 4.253], [4.01, 0.0, 4.253], [8.019, 4.01, 4.253], [8.019, 0.0, 4.253], [4.009, 6.014, 5.666], [4.009, 2.005, 5.666], [8.018, 6.014, 5.665], [8.018, 2.005, 5.665], [2.003, 6.017, 7.098], [6.013, 6.017, 7.098], [2.003, 2.007, 7.098], [6.013, 2.007, 7.098], [6.012, 4.012, 8.506], [2.003, 4.012, 8.506], [2.003, 8.021, 8.506], [6.012, 8.021, 8.506], [-0.003, 4.012, 9.935], [4.007, 4.012, 9.935], [4.007, 8.022, 9.936], [-0.002, 0.002, 9.935], [3.998, 2.01, 11.381], [8.007, 6.02, 11.38], [8.007, 2.01, 11.38], [3.998, 6.02, 11.38], [6.004, 5.97, 13.248], [6.004, 1.961, 13.248], [1.995, 5.969, 13.248], [1.994, 1.961, 13.248], [8.009, 3.964, 14.086], [4.0, 7.973, 14.086], [3.998, 3.964, 14.086], [8.01, 7.974, 14.085], [1.996, 3.958, 15.21], [1.997, -0.051, 15.208], [6.005, 3.958, 15.208], [6.008, -0.051, 15.207], [3.996, 1.96, 15.297], [8.006, 1.96, 15.297], [8.006, 5.97, 15.297], [3.996, 5.97, 15.297], [1.991, 1.954, 16.353], [1.991, 5.964, 16.353], [6.0, 1.954, 16.353], [6.0, 5.964, 16.353], [8.006, 3.961, 17.49], [8.006, 7.971, 17.49], [3.996, 3.961, 17.49], [3.996, 7.971, 17.49], [1.99, 1.953, 18.685], [1.99, 5.963, 18.685], [6.0, 1.953, 18.685], [6.0, 5.963, 18.685], [8.005, 1.957, 19.754], [8.005, 5.967, 19.754], [3.995, 1.958, 19.754], [3.995, 5.967, 19.754], [1.993, 3.959, 19.756], [1.993, 7.968, 19.756], [6.003, 3.959, 19.756], [6.002, 7.968, 19.756], [8.008, 3.962, 20.824], [8.008, -0.048, 20.824], [3.999, 3.962, 20.824], [3.998, -0.047, 20.824], [6.01, 5.966, 22.017], [6.01, 1.957, 22.017], [2.0, 5.966, 22.017], [2.0, 1.956, 22.017], [7.975, 3.959, 23.156], [7.974, 7.968, 23.156], [3.965, 3.959, 23.156], [3.965, 7.969, 23.156]]}, "structure_relaxed_in_r2scan": {"lattice_angstrom": [[8.019, 0.0, 0.0], [0.0, 8.019, 0.0], [-3.342, -4.058, 39.453]], "species": ["Ni", "Ni", "Ni", "Ni", "Ni", "Ni", "Ni", "Ni", "Si", "Si", "Si", "Si", "Zr", "Zr", "Zr", "Zr", "As", "As", "As", "As", "Ga", "Ga", "Ga", "Ga", "As", "As", "As", "As", "Ga", "Ga", "Ga", "Ga", "As", "As", "As", "As", "Ga", "Ga", "Ga", "Ga", "As", "As", "As", "As", "Ga", "Ga", "Ga", "Ga", "As", "As", "As", "As", "Ga", "Ga", "Ga", "Ga", "As", "As", "As", "As", "Ga", "Ga", "Ga", "Ga", "As", "As", "As", "As", "Ga", "Ga", "Ga", "Ga", "As", "As", "As", "As", "Ga", "Ga", "Ga", "Ga", "As", "As", "As", "As", "Zr", "Zr", "Zr", "Zr", "Si", "Si", "Si", "Si", "Ni", "Ni", "Ni", "Ni", "Ni", "Ni", "Ni", "Ni", "Si", "Si", "Si", "Si", "Zr", "Zr", "Zr", "Zr", "Si", "Si", "Si", "Si", "Ni", "Ni", "Ni", "Ni", "Ni", "Ni", "Ni", "Ni", "Si", "Si", "Si", "Si", "Zr", "Zr", "Zr", "Zr", "Si", "Si", "Si", "Si"], "cartesian_positions_angstrom": [[3.453, 6.011, -15.237], [7.463, 6.011, -15.237], [3.455, 2.001, -15.238], [7.465, 2.001, -15.238], [5.306, 8.015, -15.128], [1.297, 4.007, -15.128], [1.297, 8.016, -15.129], [5.306, 4.007, -15.129], [1.418, 6.012, -14.038], [5.428, 6.011, -14.038], [5.429, 2.002, -14.039], [1.42, 2.002, -14.039], [7.396, 4.005, -13.186], [3.386, 8.016, -13.186], [3.386, 4.005, -13.186], [7.396, 8.016, -13.186], [4.016, 2.002, -11.39], [0.007, 2.002, -11.39], [4.016, 6.012, -11.39], [0.006, 6.012, -11.39], [5.997, 2.002, -9.919], [5.997, 6.012, -9.919], [1.987, 2.003, -9.919], [1.987, 6.012, -9.919], [6.004, 4.008, -8.499], [6.004, 8.017, -8.5], [1.994, 8.018, -8.5], [1.994, 4.008, -8.499], [-0.009, 4.008, -7.083], [4.001, 4.008, -7.083], [4.001, 8.018, -7.083], [-0.009, -0.001, -7.083], [4.008, 6.014, -5.668], [4.008, 2.004, -5.668], [8.017, 6.014, -5.668], [8.017, 2.004, -5.668], [6.015, 2.005, -4.253], [6.015, 6.015, -4.253], [2.005, 2.005, -4.253], [2.005, 6.015, -4.253], [6.015, 4.01, -2.835], [6.015, 0.0, -2.835], [2.005, 4.01, -2.835], [2.005, 0.0, -2.835], [0.0, 0.0, -1.418], [0.0, 4.01, -1.418], [4.01, 0.0, -1.418], [4.01, 4.01, -1.418], [0.0, 2.005, 0.0], [0.0, 6.015, 0.0], [4.01, 2.005, 0.0], [4.01, 6.015, 0.0], [2.005, 6.015, 1.418], [2.005, 2.005, 1.418], [6.015, 6.015, 1.418], [6.015, 2.005, 1.418], [2.005, 0.0, 2.835], [2.005, 4.01, 2.835], [6.015, 0.0, 2.835], [6.015, 4.01, 2.835], [4.01, 4.01, 4.253], [4.01, 0.0, 4.253], [8.019, 4.01, 4.253], [8.019, 0.0, 4.253], [4.007, 6.015, 5.666], [4.007, 2.006, 5.666], [8.017, 6.015, 5.666], [8.017, 2.006, 5.666], [2.002, 6.018, 7.085], [6.012, 6.018, 7.085], [2.002, 2.008, 7.085], [6.012, 2.008, 7.085], [6.01, 4.013, 8.496], [2.001, 4.013, 8.496], [2.001, 8.023, 8.496], [6.01, 8.023, 8.496], [-0.004, 4.016, 9.917], [4.005, 4.016, 9.917], [4.005, 8.026, 9.917], [-0.004, 0.006, 9.917], [3.998, 2.014, 11.368], [8.008, 6.024, 11.368], [8.008, 2.014, 11.368], [3.998, 6.024, 11.368], [6.003, 5.965, 13.252], [6.003, 1.955, 13.252], [1.993, 5.965, 13.252], [1.993, 1.955, 13.252], [8.018, 3.966, 14.13], [4.009, 7.975, 14.13], [4.008, 3.966, 14.13], [8.018, 7.975, 14.13], [2.002, 3.953, 15.22], [2.003, -0.057, 15.22], [6.011, 3.953, 15.22], [6.012, -0.057, 15.22], [3.988, 1.964, 15.319], [7.998, 1.964, 15.32], [7.998, 5.974, 15.32], [3.988, 5.973, 15.319], [1.985, 1.949, 16.356], [1.986, 5.959, 16.356], [5.995, 1.949, 16.356], [5.995, 5.959, 16.356], [8.008, 3.96, 17.513], [8.008, 7.97, 17.513], [3.999, 3.96, 17.513], [3.999, 7.97, 17.513], [1.989, 1.953, 18.684], [1.989, 5.962, 18.684], [5.999, 1.953, 18.684], [5.998, 5.962, 18.684], [8.005, 1.953, 19.762], [8.005, 5.963, 19.762], [3.996, 1.953, 19.762], [3.996, 5.963, 19.762], [1.984, 3.957, 19.773], [1.984, 7.967, 19.773], [5.994, 3.957, 19.773], [5.994, 7.967, 19.773], [8.001, 3.958, 20.854], [8.001, -0.052, 20.854], [3.991, 3.958, 20.854], [3.991, -0.052, 20.854], [6.02, 5.964, 22.024], [6.019, 1.954, 22.024], [2.01, 5.963, 22.024], [2.01, 1.954, 22.024], [7.985, 3.957, 23.184], [7.985, 7.967, 23.185], [3.975, 3.958, 23.184], [3.975, 7.968, 23.185]]}}, {"contact_face": "(001)", "contact_strains_percent": [6.9, 6.9], "area_angstrom2": 80.4, "formula": "As46Ga40Ni30Si29Zr20", "electron_barrier_eV": 0.62, "hole_barrier_eV": 0.6, "interface_energy_J_per_m2": 0.85, "k_mesh": [4, 4, 1], "largest_force_eV_per_angstrom": 0.08, "relaxation_settled": true, "thickest_mixed_layer_angstrom": 0.4, "contact_atoms": 79, "contact_atoms_over_3.6_angstrom_from_the_semiconductors": 56, "structure_from_the_learned_potential": {"lattice_angstrom": [[4.01, 8.019, 0.0], [-8.019, 4.01, 0.0], [-0.019, -4.238, 39.16]], "species": ["Ni", "Ni", "Ni", "Ni", "Ni", "Ni", "Ni", "Ni", "Ni", "Ni", "Si", "Si", "Si", "Si", "Si", "Zr", "Zr", "Zr", "Zr", "Zr", "As", "As", "As", "As", "As", "As", "Ga", "Ga", "Ga", "Ga", "Ga", "As", "As", "As", "As", "As", "Ga", "Ga", "Ga", "Ga", "Ga", "As", "As", "As", "As", "As", "Ga", "Ga", "Ga", "Ga", "Ga", "As", "As", "As", "As", "As", "Ga", "Ga", "Ga", "Ga", "Ga", "As", "As", "As", "As", "As", "Ga", "Ga", "Ga", "Ga", "Ga", "As", "As", "As", "As", "As", "Ga", "Ga", "Ga", "Ga", "Ga", "As", "As", "As", "As", "As", "Ga", "Ga", "Ga", "Ga", "Ga", "As", "As", "As", "As", "As", "Ga", "Ga", "Ga", "Ga", "Ga", "As", "As", "As", "As", "Zr", "Zr", "Zr", "Zr", "Zr", "As", "Si", "Si", "Si", "Si", "Ni", "Ni", "Ni", "Ni", "Ni", "Ni", "Ni", "Ni", "Ni", "Ni", "Si", "Si", "Si", "Si", "Si", "Zr", "Zr", "Zr", "Zr", "Zr", "Si", "Si", "Si", "Si", "Si", "Ni", "Ni", "Ni", "Ni", "Ni", "Ni", "Ni", "Ni", "Ni", "Ni", "Si", "Si", "Si", "Si", "Si", "Zr", "Zr", "Zr", "Zr", "Zr", "Si", "Si", "Si", "Si", "Si"], "cartesian_positions_angstrom": [[-0.0, 2.214, -15.323], [-2.355, 5.491, -15.334], [-5.227, 5.883, -15.32], [-2.814, 2.637, -15.294], [-5.573, 3.026, -15.294], [-1.95, 8.24, -15.277], [0.411, 5.028, -15.265], [0.793, 7.835, -15.25], [3.627, 7.445, -15.248], [-4.802, 8.669, -15.24], [-3.998, 4.304, -14.317], [-1.622, 1.043, -14.228], [-3.14, 9.879, -14.202], [1.599, 3.414, -14.202], [-0.779, 6.613, -14.164], [-3.565, 7.111, -13.342], [-1.231, 3.806, -13.236], [-6.842, 4.641, -13.207], [-0.372, 9.372, -13.063], [2.03, 6.198, -13.004], [-3.877, 4.069, -11.981], [-1.42, 0.919, -11.884], [1.118, 3.371, -11.881], [-3.189, 9.705, -11.834], [-0.507, 6.693, -11.782], [-3.869, 6.211, -10.874], [2.008, 6.078, -10.225], [-1.408, 9.938, -9.981], [-2.757, 1.834, -9.936], [-6.002, 6.171, -9.776], [-1.819, 6.043, -9.676], [-6.055, 3.979, -8.645], [-1.948, 3.878, -8.59], [1.92, 7.938, -8.53], [1.984, 4.183, -8.482], [-1.951, 8.091, -8.407], [-4.01, 4.043, -7.179], [3.976, 7.991, -7.167], [-0.001, 3.958, -7.066], [-4.03, 8.053, -7.064], [0.028, 7.996, -6.99], [-4.001, 2.046, -5.684], [-4.01, 6.013, -5.7], [-4.011, 10.049, -5.67], [0.012, 1.951, -5.686], [-0.015, 5.97, -5.645], [2.005, 6.015, -4.253], [-2.005, 2.005, -4.253], [-2.005, 6.015, -4.253], [-2.005, 10.024, -4.253], [-6.015, 6.015, -4.253], [2.005, 8.019, -2.835], [-2.005, 4.01, -2.835], [-2.005, 8.019, -2.835], [-6.015, 4.01, -2.835], [2.005, 4.01, -2.835], [-4.01, 8.019, -1.418], [4.01, 8.019, -1.418], [0.0, 4.01, -1.418], [0.0, 8.019, -1.418], [-4.01, 4.01, -1.418], [-4.01, 10.024, 0.0], [0.0, 2.005, 0.0], [0.0, 6.015, 0.0], [-4.01, 2.005, 0.0], [-4.01, 6.015, 0.0], [-2.005, 6.015, 1.418], [-2.005, 10.024, 1.418], [-6.015, 6.015, 1.418], [2.005, 6.015, 1.418], [-2.005, 2.005, 1.418], [-2.005, 8.019, 2.835], [-6.015, 4.01, 2.835], [2.005, 4.01, 2.835], [2.005, 8.019, 2.835], [-2.005, 4.01, 2.835], [0.0, 4.01, 4.253], [0.0, 8.019, 4.253], [-4.01, 4.01, 4.253], [-4.01, 8.019, 4.253], [0.0, 0.0, 4.253], [0.1, 6.002, 5.659], [-4.114, 2.016, 5.659], [-4.017, 6.009, 5.672], [-4.011, 10.024, 5.711], [0.006, 2.01, 5.673], [-2.089, 2.023, 6.963], [-1.924, 6.005, 6.965], [-6.015, 6.018, 7.14], [2.06, 6.01, 7.198], [-2.063, 10.034, 7.2], [-2.009, 4.012, 8.37], [1.96, 8.13, 8.454], [-1.964, 7.914, 8.458], [-5.97, 7.963, 8.688], [-6.061, 4.071, 8.688], [-0.099, 3.465, 9.839], [-3.918, 4.562, 9.844], [-0.136, 0.83, 9.872], [-3.88, 7.198, 9.878], [-0.0, 8.024, 10.002], [-0.544, 5.346, 11.441], [-3.458, 2.677, 11.44], [-2.768, 8.599, 11.608], [2.762, 7.459, 11.613], [-3.15, 5.658, 12.686], [-0.867, 2.369, 12.689], [-0.005, 8.028, 12.743], [-2.477, 11.13, 12.837], [-5.561, 8.934, 12.836], [-6.019, 6.025, 13.149], [-0.361, 5.163, 13.786], [-3.658, 2.864, 13.785], [-2.852, 8.359, 13.937], [2.844, 7.691, 13.943], [-4.869, 4.5, 14.763], [0.852, 3.531, 14.768], [-7.498, 4.902, 14.811], [-4.531, 7.139, 14.814], [-2.009, 4.013, 14.847], [-1.558, 6.752, 14.866], [1.217, 6.414, 14.875], [-2.462, 1.277, 14.87], [-1.224, 9.632, 14.874], [-4.013, 10.028, 14.956], [-6.393, 3.26, 15.949], [-0.782, 2.416, 15.92], [-3.234, 5.611, 15.92], [2.377, 4.769, 15.95], [-0.005, 8.023, 15.954], [-3.619, 2.818, 17.115], [-6.019, 6.018, 17.117], [-0.403, 5.208, 17.116], [-2.817, 8.413, 17.125], [2.805, 7.632, 17.127], [-6.42, 3.217, 18.286], [-0.807, 2.411, 18.265], [-3.216, 5.614, 18.265], [2.397, 4.809, 18.286], [-0.008, 8.025, 18.29], [-1.211, 9.631, 19.362], [0.398, 0.816, 19.36], [-2.006, 4.016, 19.346], [-4.415, 7.213, 19.358], [1.203, 6.421, 19.357], [-4.817, 4.422, 19.36], [0.796, 3.601, 19.36], [-1.612, 6.812, 19.353], [-4.013, 10.023, 19.356], [-2.408, 1.211, 19.355], [-3.61, 2.818, 20.425], [-6.016, 6.019, 20.449], [-0.403, 5.214, 20.426], [-2.812, 8.418, 20.434], [2.806, 7.623, 20.431], [-0.8, 2.413, 21.594], [-3.214, 5.618, 21.6], [2.396, 4.802, 21.597], [-0.004, 8.021, 21.596], [-6.421, 3.219, 21.597], [-3.616, 2.847, 22.754], [-6.027, 6.024, 22.794], [-0.395, 5.2, 22.76], [-2.815, 8.4, 22.769], [2.802, 7.617, 22.766]]}, "structure_relaxed_in_r2scan": {"lattice_angstrom": [[4.01, 8.019, 0.0], [-8.019, 4.01, 0.0], [-0.025, -4.217, 39.184]], "species": ["Ni", "Ni", "Ni", "Ni", "Ni", "Ni", "Ni", "Ni", "Ni", "Ni", "Si", "Si", "Si", "Si", "Si", "Zr", "Zr", "Zr", "Zr", "Zr", "As", "As", "As", "As", "As", "As", "Ga", "Ga", "Ga", "Ga", "Ga", "As", "As", "As", "As", "As", "Ga", "Ga", "Ga", "Ga", "Ga", "As", "As", "As", "As", "As", "Ga", "Ga", "Ga", "Ga", "Ga", "As", "As", "As", "As", "As", "Ga", "Ga", "Ga", "Ga", "Ga", "As", "As", "As", "As", "As", "Ga", "Ga", "Ga", "Ga", "Ga", "As", "As", "As", "As", "As", "Ga", "Ga", "Ga", "Ga", "Ga", "As", "As", "As", "As", "As", "Ga", "Ga", "Ga", "Ga", "Ga", "As", "As", "As", "As", "As", "Ga", "Ga", "Ga", "Ga", "Ga", "As", "As", "As", "As", "Zr", "Zr", "Zr", "Zr", "Zr", "As", "Si", "Si", "Si", "Si", "Ni", "Ni", "Ni", "Ni", "Ni", "Ni", "Ni", "Ni", "Ni", "Ni", "Si", "Si", "Si", "Si", "Si", "Zr", "Zr", "Zr", "Zr", "Zr", "Si", "Si", "Si", "Si", "Si", "Ni", "Ni", "Ni", "Ni", "Ni", "Ni", "Ni", "Ni", "Ni", "Ni", "Si", "Si", "Si", "Si", "Si", "Zr", "Zr", "Zr", "Zr", "Zr", "Si", "Si", "Si", "Si", "Si"], "cartesian_positions_angstrom": [[0.027, 2.211, -15.312], [-2.365, 5.463, -15.351], [-5.229, 5.89, -15.299], [-2.825, 2.639, -15.3], [-5.568, 2.996, -15.295], [-1.945, 8.237, -15.283], [0.434, 4.995, -15.246], [0.793, 7.806, -15.249], [3.623, 7.428, -15.236], [-4.778, 8.661, -15.209], [-4.018, 4.288, -14.296], [-1.631, 1.035, -14.24], [-3.131, 9.867, -14.182], [1.629, 3.419, -14.133], [-0.78, 6.581, -14.179], [-3.505, 7.087, -13.328], [-1.256, 3.774, -13.273], [-6.874, 4.646, -13.247], [-0.372, 9.346, -13.105], [2.025, 6.228, -13.012], [-3.792, 4.09, -11.952], [-1.427, 0.922, -11.88], [1.012, 3.316, -11.833], [-3.205, 9.695, -11.801], [-0.507, 6.742, -11.791], [-3.889, 6.256, -10.841], [2.012, 6.057, -10.21], [-1.39, 9.945, -9.985], [-2.755, 1.844, -9.93], [-6.014, 6.168, -9.767], [-1.819, 6.056, -9.7], [-6.051, 3.978, -8.636], [-1.953, 3.883, -8.592], [1.917, 7.937, -8.515], [1.985, 4.179, -8.455], [-1.945, 8.095, -8.395], [-4.009, 4.06, -7.174], [3.98, 8.001, -7.165], [-0.01, 3.966, -7.064], [-4.02, 8.061, -7.06], [0.025, 7.996, -6.98], [-4.001, 2.052, -5.68], [-4.01, 6.023, -5.69], [-4.01, 10.058, -5.665], [0.01, 1.959, -5.682], [-0.018, 5.972, -5.635], [2.005, 6.015, -4.253], [-2.005, 2.005, -4.253], [-2.005, 6.015, -4.253], [-2.005, 10.024, -4.253], [-6.015, 6.015, -4.253], [2.005, 8.019, -2.835], [-2.005, 4.01, -2.835], [-2.005, 8.019, -2.835], [-6.015, 4.01, -2.835], [2.005, 4.01, -2.835], [-4.01, 8.019, -1.418], [4.01, 8.019, -1.418], [0.0, 4.01, -1.418], [0.0, 8.019, -1.418], [-4.01, 4.01, -1.418], [-4.01, 10.024, 0.0], [0.0, 2.005, 0.0], [0.0, 6.015, 0.0], [-4.01, 2.005, 0.0], [-4.01, 6.015, 0.0], [-2.005, 6.015, 1.418], [-2.005, 10.024, 1.418], [-6.015, 6.015, 1.418], [2.005, 6.015, 1.418], [-2.005, 2.005, 1.418], [-2.005, 8.019, 2.835], [-6.015, 4.01, 2.835], [2.005, 4.01, 2.835], [2.005, 8.019, 2.835], [-2.005, 4.01, 2.835], [0.0, 4.01, 4.253], [0.0, 8.019, 4.253], [-4.01, 4.01, 4.253], [-4.01, 8.019, 4.253], [0.0, 0.0, 4.253], [0.111, 6.006, 5.65], [-4.122, 2.014, 5.65], [-4.008, 6.01, 5.663], [-4.01, 10.025, 5.7], [-0.002, 2.01, 5.664], [-2.099, 2.018, 6.952], [-1.912, 6.005, 6.951], [-6.015, 6.016, 7.113], [2.067, 5.999, 7.192], [-2.068, 10.043, 7.193], [-2.006, 4.012, 8.343], [1.962, 8.123, 8.44], [-1.962, 7.919, 8.44], [-5.97, 7.955, 8.666], [-6.06, 4.078, 8.666], [-0.106, 3.46, 9.825], [-3.906, 4.564, 9.824], [-0.135, 0.839, 9.856], [-3.876, 7.186, 9.857], [-0.001, 8.023, 9.988], [-0.568, 5.361, 11.396], [-3.436, 2.664, 11.394], [-2.782, 8.588, 11.609], [2.774, 7.466, 11.612], [-3.108, 5.674, 12.712], [-0.905, 2.351, 12.712], [-0.004, 8.026, 12.756], [-2.544, 11.105, 12.889], [-5.49, 8.955, 12.888], [-6.015, 6.024, 13.131], [-0.35, 5.144, 13.749], [-3.67, 2.885, 13.744], [-2.835, 8.337, 13.956], [2.83, 7.714, 13.962], [-4.871, 4.517, 14.732], [0.854, 3.511, 14.736], [-7.483, 4.902, 14.821], [-4.544, 7.138, 14.824], [-2.011, 4.014, 14.83], [-1.522, 6.718, 14.864], [1.207, 6.41, 14.864], [-2.506, 1.308, 14.864], [-1.216, 9.639, 14.863], [-4.013, 10.027, 14.977], [-6.376, 3.265, 15.955], [-0.79, 2.412, 15.914], [-3.232, 5.611, 15.921], [2.36, 4.764, 15.954], [-0.008, 8.023, 15.968], [-3.614, 2.804, 17.107], [-6.021, 6.017, 17.122], [-0.402, 5.22, 17.106], [-2.802, 8.422, 17.127], [2.796, 7.632, 17.129], [-6.422, 3.21, 18.29], [-0.812, 2.41, 18.26], [-3.209, 5.614, 18.267], [2.399, 4.812, 18.288], [-0.005, 8.027, 18.3], [-1.213, 9.629, 19.382], [0.407, 0.823, 19.368], [-2.007, 4.013, 19.35], [-4.424, 7.209, 19.368], [1.203, 6.42, 19.368], [-4.822, 4.43, 19.371], [0.799, 3.593, 19.368], [-1.613, 6.816, 19.367], [-4.017, 10.022, 19.367], [-2.407, 1.217, 19.373], [-3.613, 2.825, 20.442], [-6.015, 6.02, 20.478], [-0.404, 5.21, 20.436], [-2.821, 8.417, 20.453], [2.809, 7.625, 20.442], [-0.793, 2.416, 21.619], [-3.215, 5.624, 21.634], [2.392, 4.803, 21.625], [-0.008, 8.023, 21.611], [-6.422, 3.222, 21.627], [-3.625, 2.858, 22.777], [-6.023, 6.016, 22.817], [-0.387, 5.198, 22.769], [-2.812, 8.399, 22.795], [2.813, 7.624, 22.779]]}}, {"contact_face": "(110)", "contact_strains_percent": [4.7, 0.1], "area_angstrom2": 80.4, "formula": "As45Ga41Ni30Si29Zr17", "electron_barrier_eV": 0.77, "hole_barrier_eV": 0.45, "interface_energy_J_per_m2": 1.52, "k_mesh": [6, 2, 1], "largest_force_eV_per_angstrom": 0.084, "relaxation_settled": true, "thickest_mixed_layer_angstrom": 1.8, "contact_atoms": 76, "contact_atoms_over_3.6_angstrom_from_the_semiconductors": 47, "structure_from_the_learned_potential": {"lattice_angstrom": [[4.01, 4.01, 0.0], [-12.029, 8.019, 0.0], [-6.213, 2.806, 37.651]], "species": ["Si", "Si", "Si", "Si", "Si", "Zr", "Si", "Zr", "Zr", "Ni", "Ni", "Ni", "Ni", "Ni", "Ni", "Zr", "Zr", "Zr", "Si", "Si", "Si", "As", "Si", "Si", "Ni", "As", "Zr", "As", "As", "Ga", "As", "Ga", "Ga", "Ga", "Ga", "As", "As", "As", "As", "As", "Ga", "Ga", "Ga", "Ga", "Ga", "As", "As", "As", "As", "As", "Ga", "Ga", "Ga", "Ga", "Ga", "As", "As", "As", "As", "As", "Ga", "Ga", "Ga", "Ga", "Ga", "As", "As", "As", "As", "As", "Ga", "Ga", "Ga", "Ga", "Ga", "As", "As", "As", "As", "As", "Ga", "Ga", "Ga", "Ga", "Ga", "As", "As", "As", "As", "As", "Ga", "Ga", "Ga", "Ga", "Ga", "As", "As", "As", "As", "As", "Ga", "Ga", "Ga", "Ga", "As", "Ga", "As", "As", "As", "As", "Zr", "Ga", "Ni", "Ni", "Ni", "Ni", "Ni", "Zr", "Si", "Si", "Si", "Zr", "Si", "Si", "Zr", "Si", "Ni", "Ni", "Ni", "Ni", "Ni", "Ni", "Zr", "Zr", "Zr", "Si", "Si", "Si", "Si", "Si", "Si", "Ni", "Ni", "Ni", "Ni", "Ni", "Ni", "Zr", "Zr", "Zr", "Si", "Si", "Si", "Si", "Si", "Si", "Ni", "Ni", "Ni", "Ni", "Ni", "Ni"], "cartesian_positions_angstrom": [[-1.83, 7.462, -15.874], [1.246, 5.509, -15.815], [-4.105, 6.821, -15.838], [-9.513, 8.137, -15.784], [-7.22, 8.775, -15.751], [-7.663, 5.78, -15.779], [-0.49, 2.115, -15.736], [-2.301, 4.48, -15.796], [3.035, 3.122, -15.748], [-4.919, 5.099, -14.622], [0.34, 3.87, -14.562], [-6.386, 10.493, -14.482], [-0.27, 6.538, -14.426], [-5.698, 7.688, -14.388], [1.055, 1.145, -14.266], [-2.881, 7.106, -13.361], [-8.394, 8.274, -13.271], [-1.743, 1.896, -13.228], [-4.838, 9.396, -13.226], [1.857, 3.072, -13.162], [-6.424, 5.901, -13.176], [-1.159, 4.713, -13.032], [-3.627, 4.261, -13.005], [-7.769, 11.404, -12.978], [-0.291, 6.484, -11.826], [0.546, 1.608, -11.744], [-5.838, 7.718, -11.246], [-8.299, 6.433, -11.134], [-7.847, 9.89, -11.117], [-5.697, 4.474, -11.027], [-3.765, 6.076, -11.02], [-2.548, 2.012, -10.294], [-1.564, 5.875, -9.842], [-9.935, 9.949, -9.81], [-6.033, 10.104, -9.467], [1.928, 4.073, -8.663], [-1.962, 3.813, -8.608], [-1.979, 7.977, -8.569], [-5.998, 7.87, -8.492], [-10.053, 8.118, -8.253], [-3.97, 4.031, -7.182], [-0.014, 3.968, -7.134], [-3.963, 7.99, -7.122], [3.852, 4.067, -7.067], [-7.946, 8.02, -6.996], [-0.014, 2.026, -5.647], [-8.01, 5.982, -5.66], [-8.027, 10.061, -5.662], [-0.004, 6.012, -5.724], [-3.992, 5.995, -5.686], [-6.015, 10.024, -4.253], [-2.005, 6.015, -4.253], [-6.015, 6.015, -4.253], [2.005, 2.005, -4.253], [-2.005, 2.005, -4.253], [-10.024, 8.019, -2.835], [-6.015, 4.01, -2.835], [-6.015, 8.019, -2.835], [2.005, 4.01, -2.835], [-2.005, 4.01, -2.835], [-4.01, 8.019, -1.418], [0.0, 4.01, -1.418], [-4.01, 4.01, -1.418], [-8.019, 8.019, -1.418], [0.0, 0.0, -1.418], [-8.019, 6.015, 0.0], [0.0, 6.015, 0.0], [-4.01, 6.015, 0.0], [-8.019, 10.024, 0.0], [0.0, 2.005, 0.0], [-2.005, 6.015, 1.418], [2.005, 2.005, 1.418], [-2.005, 2.005, 1.418], [-6.015, 6.015, 1.418], [-6.015, 10.024, 1.418], [-2.005, 8.019, 2.835], [2.005, 4.01, 2.835], [-2.005, 4.01, 2.835], [-6.015, 8.019, 2.835], [-10.024, 8.019, 2.835], [0.0, 4.01, 4.253], [-8.019, 8.019, 4.253], [0.0, 0.0, 4.253], [-4.01, 4.01, 4.253], [-4.01, 8.019, 4.253], [0.059, 6.014, 5.701], [-8.069, 10.047, 5.658], [0.004, 2.015, 5.72], [-4.004, 5.992, 5.672], [-8.032, 6.005, 5.634], [-6.049, 10.006, 6.994], [-6.04, 6.022, 7.045], [-1.97, 5.924, 7.067], [2.006, 2.1, 7.169], [-1.964, 2.018, 7.221], [-2.162, 7.968, 8.363], [-9.85, 7.98, 8.402], [-6.146, 8.046, 8.455], [-1.9, 4.027, 8.677], [1.917, 4.063, 8.7], [-4.143, 4.085, 9.6], [-11.844, 7.983, 9.648], [-4.143, 8.165, 9.782], [-8.041, 7.964, 10.07], [-4.63, 6.055, 10.967], [-1.068, 3.583, 11.2], [0.65, 1.736, 11.338], [-8.04, 10.099, 11.38], [-3.435, 2.598, 11.427], [-8.156, 5.9, 11.517], [2.012, 4.254, 11.555], [-2.428, 6.184, 11.795], [-6.205, 9.492, 12.716], [-6.088, 6.262, 12.753], [-11.303, 7.936, 12.777], [-0.554, 5.193, 12.82], [-5.029, 3.774, 12.857], [-9.203, 9.937, 13.952], [-7.231, 7.795, 13.938], [-0.778, 0.987, 14.006], [-4.331, 5.579, 14.058], [-2.531, 3.268, 14.095], [0.974, 4.079, 14.058], [-9.585, 7.134, 14.026], [-3.837, 8.609, 14.082], [-2.051, 6.263, 14.228], [-6.424, 9.399, 15.301], [-5.868, 6.622, 15.329], [-11.224, 7.99, 15.335], [-0.488, 5.176, 15.403], [-5.162, 3.95, 15.405], [0.099, 2.523, 15.4], [-8.482, 7.324, 16.626], [2.143, 4.567, 16.673], [-3.202, 5.914, 16.716], [-6.737, 4.957, 16.665], [-8.065, 10.294, 16.596], [-1.415, 3.565, 16.714], [-4.971, 8.279, 16.643], [-10.308, 9.61, 16.642], [-3.651, 2.881, 16.689], [-5.841, 6.617, 17.941], [-11.205, 7.942, 17.922], [-0.529, 5.244, 17.984], [-6.512, 9.306, 17.925], [0.167, 2.572, 17.985], [-5.196, 3.926, 17.984], [-9.187, 9.949, 19.214], [-2.536, 3.249, 19.292], [-3.835, 8.622, 19.264], [-7.39, 7.63, 19.232], [-0.738, 0.914, 19.254], [-2.066, 6.271, 19.296], [-9.628, 6.946, 19.219], [1.028, 4.244, 19.281], [-4.317, 5.594, 19.284], [-6.494, 9.284, 20.509], [0.129, 2.581, 20.565], [-5.203, 3.939, 20.57], [-11.179, 7.948, 20.509], [-0.527, 5.238, 20.597], [-5.862, 6.613, 20.565]]}, "structure_relaxed_in_r2scan": {"lattice_angstrom": [[4.01, 4.01, 0.0], [-12.029, 8.019, 0.0], [-6.2, 2.814, 37.658]], "species": ["Si", "Si", "Si", "Si", "Si", "Zr", "Si", "Zr", "Zr", "Ni", "Ni", "Ni", "Ni", "Ni", "Ni", "Zr", "Zr", "Zr", "Si", "Si", "Si", "As", "Si", "Si", "Ni", "As", "Zr", "As", "As", "Ga", "As", "Ga", "Ga", "Ga", "Ga", "As", "As", "As", "As", "As", "Ga", "Ga", "Ga", "Ga", "Ga", "As", "As", "As", "As", "As", "Ga", "Ga", "Ga", "Ga", "Ga", "As", "As", "As", "As", "As", "Ga", "Ga", "Ga", "Ga", "Ga", "As", "As", "As", "As", "As", "Ga", "Ga", "Ga", "Ga", "Ga", "As", "As", "As", "As", "As", "Ga", "Ga", "Ga", "Ga", "Ga", "As", "As", "As", "As", "As", "Ga", "Ga", "Ga", "Ga", "Ga", "As", "As", "As", "As", "As", "Ga", "Ga", "Ga", "Ga", "As", "Ga", "As", "As", "As", "As", "Zr", "Ga", "Ni", "Ni", "Ni", "Ni", "Ni", "Zr", "Si", "Si", "Si", "Zr", "Si", "Si", "Zr", "Si", "Ni", "Ni", "Ni", "Ni", "Ni", "Ni", "Zr", "Zr", "Zr", "Si", "Si", "Si", "Si", "Si", "Si", "Ni", "Ni", "Ni", "Ni", "Ni", "Ni", "Zr", "Zr", "Zr", "Si", "Si", "Si", "Si", "Si", "Si", "Ni", "Ni", "Ni", "Ni", "Ni", "Ni"], "cartesian_positions_angstrom": [[-1.83, 7.464, -15.866], [1.246, 5.524, -15.826], [-4.114, 6.826, -15.829], [-9.548, 8.137, -15.758], [-7.233, 8.765, -15.758], [-7.674, 5.797, -15.774], [-0.454, 2.1, -15.725], [-2.296, 4.468, -15.793], [3.018, 3.122, -15.731], [-4.907, 5.095, -14.627], [0.356, 3.89, -14.583], [-6.41, 10.471, -14.468], [-0.272, 6.56, -14.405], [-5.687, 7.72, -14.384], [1.038, 1.098, -14.171], [-2.87, 7.09, -13.351], [-8.365, 8.229, -13.262], [-1.769, 1.906, -13.237], [-4.821, 9.407, -13.223], [1.816, 3.037, -13.163], [-6.417, 5.921, -13.202], [-1.135, 4.729, -13.043], [-3.587, 4.268, -13.017], [-7.835, 11.38, -12.974], [-0.282, 6.508, -11.806], [0.473, 1.652, -11.713], [-5.844, 7.686, -11.259], [-8.306, 6.423, -11.112], [-7.847, 9.9, -11.122], [-5.7, 4.488, -11.041], [-3.76, 6.131, -10.974], [-2.557, 1.994, -10.269], [-1.566, 5.866, -9.822], [-9.938, 9.944, -9.832], [-6.059, 10.1, -9.44], [1.93, 4.07, -8.657], [-1.953, 3.799, -8.601], [-1.968, 7.967, -8.57], [-6.012, 7.87, -8.476], [-10.049, 8.128, -8.25], [-3.965, 4.035, -7.173], [-0.005, 3.968, -7.122], [-3.968, 7.994, -7.13], [3.856, 4.064, -7.067], [-7.95, 8.02, -6.987], [-0.012, 2.023, -5.642], [-8.012, 5.976, -5.658], [-8.027, 10.063, -5.658], [-0.002, 6.015, -5.715], [-3.993, 6.005, -5.683], [-6.015, 10.024, -4.253], [-2.005, 6.015, -4.253], [-6.015, 6.015, -4.253], [2.005, 2.005, -4.253], [-2.005, 2.005, -4.253], [-10.024, 8.019, -2.835], [-6.015, 4.01, -2.835], [-6.015, 8.019, -2.835], [2.005, 4.01, -2.835], [-2.005, 4.01, -2.835], [-4.01, 8.019, -1.418], [0.0, 4.01, -1.418], [-4.01, 4.01, -1.418], [-8.019, 8.019, -1.418], [0.0, 0.0, -1.418], [-8.019, 6.015, 0.0], [0.0, 6.015, 0.0], [-4.01, 6.015, 0.0], [-8.019, 10.024, 0.0], [0.0, 2.005, 0.0], [-2.005, 6.015, 1.418], [2.005, 2.005, 1.418], [-2.005, 2.005, 1.418], [-6.015, 6.015, 1.418], [-6.015, 10.024, 1.418], [-2.005, 8.019, 2.835], [2.005, 4.01, 2.835], [-2.005, 4.01, 2.835], [-6.015, 8.019, 2.835], [-10.024, 8.019, 2.835], [0.0, 4.01, 4.253], [-8.019, 8.019, 4.253], [0.0, 0.0, 4.253], [-4.01, 4.01, 4.253], [-4.01, 8.019, 4.253], [0.058, 6.013, 5.692], [-8.074, 10.046, 5.646], [-0.007, 2.012, 5.709], [-4.006, 5.991, 5.671], [-8.031, 6.004, 5.634], [-6.058, 10.004, 6.985], [-6.04, 6.021, 7.054], [-1.97, 5.923, 7.055], [1.999, 2.091, 7.149], [-1.973, 2.001, 7.218], [-2.173, 7.958, 8.36], [-9.874, 7.978, 8.384], [-6.166, 8.053, 8.453], [-1.915, 4.025, 8.657], [1.896, 4.036, 8.682], [-4.156, 4.08, 9.614], [-11.868, 7.947, 9.639], [-4.158, 8.171, 9.782], [-8.072, 7.954, 10.078], [-4.622, 6.066, 10.955], [-1.119, 3.588, 11.172], [0.581, 1.75, 11.322], [-8.042, 10.102, 11.382], [-3.452, 2.598, 11.462], [-8.166, 5.88, 11.524], [1.993, 4.27, 11.557], [-2.426, 6.08, 11.798], [-6.21, 9.535, 12.731], [-6.095, 6.256, 12.738], [-11.267, 7.969, 12.786], [-0.575, 5.14, 12.824], [-5.049, 3.791, 12.845], [-9.169, 9.966, 13.962], [-7.205, 7.814, 13.936], [-0.751, 0.998, 14.014], [-4.317, 5.601, 14.027], [-2.497, 3.272, 14.066], [0.988, 4.064, 14.046], [-9.554, 7.16, 14.041], [-3.824, 8.585, 14.084], [-2.035, 6.271, 14.224], [-6.404, 9.436, 15.298], [-5.868, 6.602, 15.327], [-11.211, 8.004, 15.367], [-0.457, 5.185, 15.406], [-5.149, 3.965, 15.368], [0.124, 2.526, 15.403], [-8.461, 7.346, 16.623], [2.154, 4.574, 16.676], [-3.193, 5.892, 16.717], [-6.73, 4.95, 16.66], [-8.045, 10.309, 16.612], [-1.395, 3.574, 16.7], [-4.973, 8.274, 16.632], [-10.296, 9.624, 16.661], [-3.643, 2.895, 16.676], [-5.833, 6.618, 17.924], [-11.191, 7.957, 17.932], [-0.521, 5.246, 17.968], [-6.495, 9.315, 17.933], [0.167, 2.58, 18.004], [-5.196, 3.922, 17.972], [-9.183, 9.962, 19.219], [-2.528, 3.246, 19.285], [-3.82, 8.623, 19.254], [-7.365, 7.642, 19.238], [-0.728, 0.921, 19.266], [-2.054, 6.269, 19.292], [-9.613, 6.956, 19.228], [1.028, 4.254, 19.291], [-4.318, 5.593, 19.276], [-6.485, 9.303, 20.51], [0.138, 2.589, 20.558], [-5.187, 3.933, 20.542], [-11.174, 7.955, 20.522], [-0.526, 5.246, 20.614], [-5.851, 6.616, 20.574]]}}], "notes_on_the_results": {"notes": ["in cells 1, 2, 3 and 4 the two interfaces together are rich in the semiconductor's anions, as the search could choose among a face's endings and add atoms; a real contact with fewer to draw on could have another barrier", "in 1 of its 4 cells the two crystals have mixed, so the interface isn't abrupt: the barrier there is that of the mixed layer found, and not of the contact's own crystal and face, and the interface energy includes the heat of that reaction, as far as this thin cell and short search let it go", "the search could add or remove atoms at the chemical potentials given, as if from a reservoir, and the interface energy includes what that gained; had the two crystals been their only source, with pure elements left over, the same cells would give 2.51 J/m², or less if those elements reacted in turn", "the calculated gap is 0.2 to 0.4 eV narrower than the measured one"]}, "run_times": ["structure search with the learned potential PET-MAD, 5 runs (124 to 165 atoms): 415 to 986 s each on 16 vCPUs (AMD EPYC, Intel Xeon).", "r²SCAN relaxation in our DFT code, 4 runs (132 to 165 atoms): 168 to 298 s each on 16 vCPUs (AMD EPYC).", "r²SCAN single point in our DFT code (149 atoms): 1,916 s on 16 vCPUs (AMD EPYC).", "r²SCAN single point in our DFT code, 2 runs (132 to 162 atoms): 273 to 353 s each on 16 vCPUs (AMD EPYC).", "r²SCAN single point in our DFT code (165 atoms): 398 s on 60 vCPUs (Intel Xeon)."]}